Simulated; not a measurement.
{"subject": "2H-MoS₂ with W on 4.17% of the Mo sites (7.7×10²⁰ cm⁻³)", "series": ["Dopants on 4.17% of the Mo sites of 2H-MoS₂ (7.7×10²⁰ cm⁻³)", "W on Mo in 2H-MoS₂"], "host": {"name": "2H-MoS₂", "space_group": "P6_3/mmc", "conventional_vectors_ang": {"a": [3.173, 0.0, 0.0], "b": [-1.587, 2.748, 0.0], "c": [0.0, 0.0, 12.436]}, "about": "Its lattice was relaxed beforehand in our DFT code, with r²SCAN+rVV10. It's the bulk layered crystal, and not a monolayer. Where the cell has several layers, only one holds a dopant.", "conduction_edge_at": "0.53 of the way from Γ to K", "valence_edge_at": "Γ"}, "cell": {"about": "One neutral dopant in a periodic cell with the undoped lattice, so the dopants form an ordered array, all of them substitutional, with no pairs, clusters or compensating defects. It doesn't show whether so much can be dissolved, or how much of it would be active in a real sample. In particular, one neutral dopant can't form a negative DX centre by taking another's electron.", "formula": "Mo23S48W", "nearest_dopants_apart_ang": 11.0, "vectors_ang": [[0.0, 10.992, 0.0], [-9.52, 5.496, 0.0], [0.0, 0.0, 12.436]]}, "structure": {"method": "r²SCAN+rVV10 in VASP 6.6.1 (our patched build), on a k-mesh of 3×3×3, through Γ, with our own optimiser. PBEsol first relaxed 6 starts with no symmetry in a cell of 72 atoms: the dopant on its site, with its neighbours moved out or in, with a bond broken in either of two ways, and shaken. r²SCAN+rVV10 then relaxed the lowest few there, each with the symmetry that it nearly had, and the best once more with no symmetry and a bond stretched. A form with less symmetry is taken only if it's lower by about 0.03 eV. In r²SCAN+rVV10, a dopant whose valence differs from the replaced atom's began with a moment, and unless one is given lost it, or was lower without it. A hybrid's own relaxation, which wasn't run, might trap a carrier that this leaves free.", "site": "Mo site, beside 6 S", "point_group": "-6m2", "keeps_the_site's_symmetry": true, "dopant's_move_ang": 0.0, "bonds_ang": ["S 2.403", "S 2.403", "S 2.403", "S 2.403", "S 2.403", "S 2.403"], "the_replaced_atom's_bonds_ang": ["S 2.405", "S 2.405", "S 2.405", "S 2.405", "S 2.405", "S 2.405"], "atoms_near_the_dopant_ang": ["W 0.000 0.000 0.000", "S 0.000 1.829 1.559", "S 0.000 1.829 -1.559", "S -1.584 -0.915 1.559", "S -1.584 -0.915 -1.559", "S 1.584 -0.914 1.559", "S 1.584 -0.914 -1.559", "Mo -1.592 2.747 0.000", "Mo 3.175 0.005 0.000", "Mo 1.592 2.747 0.000", "Mo -1.583 -2.752 0.000", "Mo -3.175 0.005 0.000", "Mo 1.583 -2.752 0.000", "S 3.178 1.835 1.559", "S 3.178 1.835 -1.559", "S 0.000 -3.669 1.559", "S 0.000 -3.669 -1.559", "S -3.178 1.835 1.559", "S -3.178 1.835 -1.559"]}, "lattice_strain": {"method": "r²SCAN+rVV10 in VASP 6.6.1 (our patched build): the doped cell's stress, less the undoped cell's and corrected for the plane waves' cutoff and the forces left on its atoms, over the host's stiffness. This is the strain that would free the cell, to first order, averaged over the dopant's orientations. It includes the free carriers' own effect. The bands below are at the undoped lattice, and the gap's further change is the undoped host's under this strain, in r²SCAN+rVV10.", "known_error": "Against measured lattices, for 17 dopants in Si, Ge, diamond, GaAs, GaSb and two oxides, the median error in the strain over the dopants' density was 0.25 Å³, or 9%, with every sign right, which passed our check. In those oxides, Nb's in SrTiO₃ was 1% too large, and Sn's in In₂O₃ 37% too small. It has no layered host.", "mean_linear_strain_percent": 0.004, "by_axis_percent": {"across c": 0.002, "along c": 0.008}, "linear_strain_over_the_dopants'_density_ang3": 0.05, "gap's_further_change_eV": 0.0}, "bands": {"method": "Each method is a self-consistent run in VASP 6.6.1 (our patched build) on the structure above, with a Gaussian smearing of 0.08 eV and no spin–orbit coupling. Our own script unfolds its orbitals by projecting them on the host's Bloch states. A doped cell's band edge is where most of the weight of the host's edge state has gone, so the dopant's own states may lie in the gap beyond it. Where the dopant splits degenerate states, an edge or valley is the mean of those that fold onto one k-point of the cell. Changes are from the same cell with no dopant, and an edge's own shift is against the mean potential at the cores of the host's atoms beyond the dopant's neighbours. A share on an atom is that of the weight within all the atoms' spheres. Carriers count as free where over half of their orbital (or 35%, if that gives a whole number of them) lies on the host's few states nearest the edge, or nearly all on its nearest dozen, and the edge itself holds some. Two filled orbitals that share one such state evenly count as one. The plane waves reach 330 eV, with the PAW files Mo_sv, S_GW and W_sv.", "known_error": "It missed our check on the differences between one host's dopants. In our tests on F in ZnO and Al in Si, a cutoff of 620 eV with finer grids moved the meta-GGAs' change of gap, Fermi level and mass by at most 1%. For Al in 54 atoms of Si, a finer k-mesh moved HSE06's by 3%, 1% and under 1%. The array's shape matters. For 147 dopants in two shapes of cell, scaled to one concentration, r²SCAN's change of gap differed by a median of 0.012 eV (28% of it), and for one in ten by over 0.04 eV, or more than its own size.", "HSE06, a screened hybrid": {"k_mesh": "2×2×2, shifted off Γ", "spin": "It was run without spin.", "outcome": "It gives no free carriers.", "undoped_gap_eV": 1.489, "gap_change_eV": 0.001, "conduction_edge": {"shift_eV": 0.003, "weight_kept_percent": 94, "on_the_dopant_percent": 0.9}, "valence_edge": {"shift_eV": 0.002, "weight_kept_percent": 100, "on_the_dopant_percent": 2.1}, "gap_between_the_cell's_filled_and_empty_bands_at_the_k_points_run_eV": 1.483, "next_valleys": [{"band": "conduction", "at": "K", "from_the_edge_when_undoped_eV": 0.001, "change_eV": 0.009}], "conduction_band_at_the_level_that_one_electron_for_each_dopant_would_reach": {"slope_over_the_undoped_band's": 1.01, "at_each_pair_of_k_points": [1.01, 1.0], "with_only_the_seven_nearest_put_down_to_the_array": 0.98, "with_the_array's_own_slowing": 0.96, "weight_kept_percent": 98, "on_the_dopant_percent": 3.0, "mostly_in_its_shell": "d", "on_the_replaced_atom_when_undoped_percent": 2.9}}, "r²SCAN, a meta-GGA": {"k_mesh": "5×5×5, through Γ", "spin": "It was run without spin.", "outcome": "It gives no free carriers.", "undoped_gap_eV": 1.03, "gap_change_eV": 0.002, "conduction_edge": {"shift_eV": 0.004, "weight_kept_percent": 98, "on_the_dopant_percent": 0.6}, "valence_edge": {"shift_eV": 0.002, "weight_kept_percent": 100, "on_the_dopant_percent": 2.0}, "gap_between_the_cell's_filled_and_empty_bands_at_the_k_points_run_eV": 1.029, "next_valleys": [{"band": "conduction", "at": "K", "from_the_edge_when_undoped_eV": 0.064, "change_eV": 0.008}], "conduction_band_at_the_level_that_one_electron_for_each_dopant_would_reach": {"slope_over_the_undoped_band's": 1.01, "at_each_pair_of_k_points": [1.02, 1.0], "with_only_the_seven_nearest_put_down_to_the_array": 0.99, "with_the_array's_own_slowing": 0.97, "weight_kept_percent": 99, "on_the_dopant_percent": 2.0, "mostly_in_its_shell": "d", "on_the_replaced_atom_when_undoped_percent": 2.9}}, "TASK, a meta-GGA made for band gaps": {"k_mesh": "5×5×5, through Γ", "spin": "It was run without spin.", "outcome": "It gives no free carriers.", "undoped_gap_eV": 1.225, "gap_change_eV": 0.009, "conduction_edge": {"shift_eV": 0.01, "weight_kept_percent": 88, "on_the_dopant_percent": 1.2}, "valence_edge": {"shift_eV": 0.002, "weight_kept_percent": 100, "on_the_dopant_percent": 2.0}, "gap_between_the_cell's_filled_and_empty_bands_at_the_k_points_run_eV": 1.147, "next_valleys": [{"band": "conduction", "at": "K", "from_the_edge_when_undoped_eV": -0.072, "change_eV": -0.008}], "conduction_band_at_the_level_that_one_electron_for_each_dopant_would_reach": {"slope_over_the_undoped_band's": 1.02, "at_each_pair_of_k_points": [1.06, 1.0], "with_only_the_seven_nearest_put_down_to_the_array": 1.08, "with_the_array's_own_slowing": 1.05, "weight_kept_percent": 92, "on_the_dopant_percent": 3.2, "mostly_in_its_shell": "d", "on_the_replaced_atom_when_undoped_percent": 2.9}, "notes": ["The cell's own gap is narrower than that between these edges, since other states lie between them.", "In this method the undoped conduction band has another state 0.07 eV further into the gap than the edge that is followed, and so a narrower gap than is given."]}, "LAK, a meta-GGA made for gaps and bonding": {"k_mesh": "5×5×5, through Γ", "spin": "It was run without spin.", "outcome": "It gives no free carriers.", "undoped_gap_eV": 1.08, "gap_change_eV": 0.001, "conduction_edge": {"shift_eV": 0.003, "weight_kept_percent": 97, "on_the_dopant_percent": 0.6}, "valence_edge": {"shift_eV": 0.002, "weight_kept_percent": 100, "on_the_dopant_percent": 2.0}, "gap_between_the_cell's_filled_and_empty_bands_at_the_k_points_run_eV": 1.077, "next_valleys": [{"band": "conduction", "at": "K", "from_the_edge_when_undoped_eV": 0.039, "change_eV": 0.011}], "conduction_band_at_the_level_that_one_electron_for_each_dopant_would_reach": {"slope_over_the_undoped_band's": 1.01, "at_each_pair_of_k_points": [1.03, 0.99], "with_only_the_seven_nearest_put_down_to_the_array": 1.01, "with_the_array's_own_slowing": 1.0, "weight_kept_percent": 98, "on_the_dopant_percent": 1.7, "mostly_in_its_shell": "d", "on_the_replaced_atom_when_undoped_percent": 2.9}}, "agreement": "The methods agree on the number of free carriers. At the undoped lattice the gap changes by no more than 0.01 eV in HSE06, r²SCAN, TASK and LAK."}, "run_times": ["PBEsol relaxation of a doped cell in VASP, 6 runs (72 atoms): 425 to 1,611 s each on 8 vCPUs (AMD EPYC).", "r²SCAN+rVV10 relaxation of a doped cell in VASP, 2 runs (72 atoms): 616 to 2,444 s each on 32 vCPUs (AMD EPYC, Intel Xeon).", "r²SCAN+rVV10 stress of the doped cell in VASP (72 atoms): 1,156 s on 32 vCPUs (Intel Xeon).", "r²SCAN+rVV10 stress of the undoped cell in VASP (72 atoms): 1,546 s on 32 vCPUs (AMD EPYC).", "r²SCAN bands of the doped cell in VASP (72 atoms): 868 s on 32 vCPUs (AMD EPYC).", "r²SCAN bands of the undoped cell in VASP (72 atoms): 1,108 s on 32 vCPUs (AMD EPYC).", "TASK bands of the doped cell in VASP (72 atoms): 839 s on 32 vCPUs (AMD EPYC).", "TASK bands of the undoped cell in VASP (72 atoms): 927 s on 32 vCPUs (Intel Xeon).", "LAK bands of the doped cell in VASP (72 atoms): 1,154 s on 32 vCPUs (AMD EPYC).", "LAK bands of the undoped cell in VASP (72 atoms): 1,018 s on 32 vCPUs (AMD EPYC).", "HSE06 bands of the doped cell in VASP (72 atoms): 5,215 s on 32 vCPUs (Intel Xeon).", "HSE06 bands of the undoped cell in VASP (72 atoms): 7,303 s on 32 vCPUs (AMD EPYC)."]}